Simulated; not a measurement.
{"material": "amorphous SiO₂/largely crystalline HfO₂ with an oxide layer of 50% Ba and 50% Mg, at 10.9×10¹⁴ cations/cm²", "family": "thinner and thicker dipole layers between amorphous silica and largely crystalline hafnia", "design": {"dopant": "Ba", "codopant": "Mg", "share": 50, "cations": 12}, "added_cations_1e14_per_cm2": {"Ba": 5.44, "Mg": 5.44}, "method": "Learned potentials made this structure. NEP89 quenched the two films, and PET-MAD relaxed them, and then, with every mass set to 25 u, melted the middle of the stack at 5000 K, held it at 3200 K for 4.5 ps, cooled it to 1400 K in 9 ps and then to 100 K, and relaxed it. r²SCAN at 500 eV (PAW, Γ point, dipole correction) then relaxed it for up to 12 steps, towards 0.12 eV/Å. Atoms tagged 0 stayed where the potentials put them, and those tagged 2 moved as one body. The undoped stacks' and crystalline oxides' values were calculated beforehand in the DFT code, with the same PAW files. A threshold shift is the vacuum step of a blank, which is the same stack with a layer of HfO₂, less this stack's. The blank's layer has as many cations as this one. What HSE06 adds to the blank is taken from a blank with eight. No cell was tested for whether bonds still join the silica to the hafnia.", "check_against_measurements": "At this dose the method failed its check. With La, Al and Y, mean shifts from the blank were 0.37 V off, where predicting no shift gives 0.29, though the three came out in the measured order. From the stack with no layer, which wasn't the check's zero, they were 0.20 V off. The measured values were interpolated or scaled from other doses, and the other elements and quantities are unchecked at this one. No measured shift was compared for Ba. Measured with Mg alone, in other stacks: −0.2 V (Ritzenthaler et al., ICICDT 2015) and −0.5 V (Sato et al., VLSI Symposium 2008), both at unknown doses.", "limits": "There is no silicon channel, gate metal or fixed charge, and the layer was put at the interface by hand. The potentials have no explicit long-range electrostatics. PET-MAD's energies favour large dipoles more than r²SCAN's do, so it probably exaggerates differences between layers. The slab's free faces can set its gap. The melt's height is fixed by an assumed volume for each oxide, which the added thickness mostly repeats.", "note": "This is one small glass. Its step scatters from glass to glass by 0.6 to 1.2 V, depending on the layer, so only the mean of many is a prediction. A state's shares are as the DFT code divides it among the atoms, and another division would give other shares.", "zero_of_the_shifts": "The blank only adds HfO₂ to HfO₂, which should shift nothing, yet its vacuum step lies 0.41 ± 0.05 V from that of the stack with no layer, for an unknown cause. So the zero of these shifts is unsure by about that much, and those from the blank were mostly more negative than the measured ones.", "threshold_shift_of_all_cells_V": {"mean": -1.386, "standard_error": 0.094, "cells": 127, "mean_from_the_stack_with_no_layer": -0.976}, "r2SCAN": {"vacuum_step_hafnia_less_silica_eV": -1.855, "slab_gap_eV": 3.259, "highest_filled_state_shares": {"Si": 0.05, "O": 0.94, "Hf": 0.0, "Ba": 0.01, "Mg": 0.0}, "lowest_empty_state_shares": {"Si": 0.01, "O": 0.48, "Hf": 0.05, "Ba": 0.33, "Mg": 0.13}, "threshold_shift_V": 0.197, "largest_force_left_eV_per_angstrom": 0.068, "dopants": {"Ba": {"effective_coordination_number": 4.77, "oxygen_bond_angstrom": 2.651, "share_of_its_oxygens_on_Si": 0.67, "share_of_its_oxygens_on_Hf": 0.33}, "Mg": {"effective_coordination_number": 4.2, "oxygen_bond_angstrom": 2.011, "share_of_its_oxygens_on_Si": 0.2, "share_of_its_oxygens_on_Hf": 0.8}}, "Si_O_Si_bridges": 42, "oxygens_on_one_Si": 12, "O_O_bonds": 0}, "structure_from_the_learned_potentials": {"cell_angstrom": [10.5, 10.5, 30.0], "elements": "Si O Si Si Si O O O O Si O O Si O O O O O Si O O Si O O Si Si O Si O Si O O O O Si O O Si O Si O O O Si Si O Si Si Si O Si O O O Si O O O O O O O O Si O O O O O Si O O Hf O Hf O O O O O O Hf O O O Hf Hf O Hf O O Hf Hf Hf O O Hf O Hf O O Hf Hf Hf O Hf O O O Hf O O Hf Hf Hf O O O O O O Hf O O Hf O O O O O O O O O O Hf O O Hf Hf O O O O O O Ba O O Mg O O O O O Ba Mg Ba Mg Mg Mg O Mg O Ba Ba Ba O", "tags": "000010011100010000011100110110011101101110000110110000111001101111001000221212122212212122222111211121122122221122122121122111222221111112111111111111111111111111111111", "positions_angstrom": [[8.664, 9.329, 6.263], [10.185, 8.838, 6.202], [7.684, 6.596, 6.116], [7.259, 2.282, 8.542], [7.74, 9.764, 12.903], [2.057, 10.131, 6.184], [5.978, 1.662, 7.749], [0.05, 7.524, 10.106], [7.828, 7.902, 10.154], [2.776, 2.363, 9.111], [9.453, 3.037, 5.27], [3.985, 9.291, 7.66], [4.941, 5.082, 6.29], [10.121, 10.184, 9.841], [10.035, 4.465, 7.519], [1.264, 8.725, 8.248], [8.048, 9.364, 7.783], [1.68, 3.224, 8.316], [7.469, 8.053, 8.583], [3.746, 10.088, 12.436], [3.569, 7.49, 9.663], [2.148, 9.826, 12.503], [6.226, 5.941, 5.773], [8.746, 0.332, 5.653], [5.163, 4.356, 9.216], [7.918, 7.115, 11.586], [8.416, 2.32, 7.427], [9.251, 0.834, 10.586], [4.166, 3.11, 9.15], [5.539, 1.998, 6.203], [4.389, 0.881, 5.932], [1.238, 6.29, 12.206], [6.69, 6.388, 12.24], [7.993, 1.478, 9.769], [3.386, 0.126, 6.974], [2.28, 2.081, 10.631], [0.514, 4.936, 9.971], [2.026, 5.938, 6.137], [8.584, 0.347, 11.996], [5.107, 10.476, 11.538], [6.729, 3.69, 9.161], [6.88, 1.986, 5.28], [7.811, 8.13, 5.515], [4.512, 8.522, 8.961], [0.859, 4.606, 8.433], [10.192, 2.075, 11.097], [1.191, 2.141, 11.822], [1.22, 8.806, 6.627], [0.225, 6.172, 10.988], [5.08, 4.979, 10.658], [9.922, 4.499, 5.89], [8.8, 5.603, 5.494], [1.813, 5.718, 7.738], [5.887, 7.891, 8.442], [0.164, 6.973, 17.243], [1.23, 3.195, 13.008], [5.517, 1.497, 11.65], [4.932, 5.23, 7.893], [3.539, 5.602, 5.671], [1.728, 9.226, 11.036], [1.289, 0.705, 12.657], [0.9, 5.006, 5.373], [4.953, 9.721, 10.1], [0.728, 8.938, 9.769], [9.173, 6.011, 11.601], [7.918, 10.222, 14.419], [4.967, 3.49, 5.979], [1.839, 7.519, 5.884], [1.844, 8.95, 13.838], [8.409, 1.913, 5.856], [7.998, 6.759, 7.731], [3.024, 1.074, 8.217], [6.238, 5.216, 23.205], [7.349, 3.466, 22.914], [4.689, 0.048, 20.621], [10.07, 10.464, 22.717], [0.948, 3.578, 18.863], [7.68, 1.717, 24.728], [8.744, 5.097, 20.837], [4.871, 1.714, 24.68], [10.07, 3.459, 22.712], [3.573, 10.463, 24.303], [9.279, 6.563, 16.581], [2.101, 10.463, 22.911], [7.351, 10.468, 22.915], [4.886, 6.682, 17.325], [0.986, 1.713, 23.193], [6.002, 5.023, 21.131], [0.988, 8.714, 23.196], [2.429, 8.714, 24.726], [2.428, 1.716, 24.719], [8.825, 3.464, 24.301], [0.987, 5.212, 23.194], [10.117, 3.502, 20.521], [5.964, 3.393, 19.149], [5.962, 0.032, 19.063], [6.238, 8.718, 23.203], [8.874, 1.747, 20.161], [9.758, 7.023, 20.627], [0.772, 5.297, 20.93], [4.822, 10.466, 22.72], [4.382, 7.106, 20.64], [2.126, 5.346, 18.895], [8.825, 10.466, 24.303], [7.682, 5.215, 24.73], [2.416, 1.22, 17.916], [10.123, 1.714, 24.673], [4.872, 5.215, 24.679], [2.1, 6.964, 22.912], [6.235, 1.717, 23.204], [5.76, 6.735, 19.299], [0.579, 1.375, 16.88], [3.574, 6.963, 24.304], [3.571, 3.464, 24.303], [10.049, 0.034, 20.586], [10.068, 6.962, 22.713], [4.871, 8.713, 24.676], [3.458, 8.964, 20.621], [2.428, 5.213, 24.725], [3.183, 7.169, 18.869], [8.742, 8.903, 20.601], [8.827, 6.964, 24.304], [7.681, 8.72, 24.73], [0.685, 1.77, 21.14], [4.649, 3.408, 20.656], [3.473, 5.089, 20.484], [4.82, 6.964, 22.72], [10.123, 5.212, 24.669], [4.82, 3.464, 22.721], [2.1, 3.465, 22.908], [10.123, 8.709, 24.672], [8.258, 6.92, 19.156], [1.296, 5.841, 16.934], [3.709, 4.86, 17.716], [3.578, 1.637, 19.792], [7.164, 8.69, 19.161], [0.579, 8.454, 16.622], [7.35, 6.967, 22.92], [7.249, 1.62, 18.863], [7.237, 5.159, 19.482], [3.016, 10.063, 17.156], [0.694, 8.621, 21.101], [5.917, 1.72, 21.119], [3.88, 7.37, 15.802], [0.449, 7.074, 18.892], [6.213, 9.565, 12.417], [10.27, 7.231, 14.074], [8.446, 10.292, 18.337], [5.967, 8.708, 20.974], [2.461, 8.701, 15.807], [6.707, 2.004, 17.032], [3.55, 2.337, 16.754], [9.599, 3.712, 15.741], [8.488, 8.32, 12.606], [8.605, 3.813, 18.527], [2.174, 4.081, 15.279], [5.197, 3.455, 17.294], [9.802, 1.604, 14.433], [10.253, 10.125, 17.478], [1.888, 8.652, 19.469], [8.285, 4.878, 16.62], [6.199, 8.302, 17.391], [10.143, 3.049, 17.461], [6.358, 5.214, 17.058], [6.834, 3.664, 11.838], [5.679, 10.345, 15.99], [4.007, 6.908, 11.934], [0.89, 10.339, 19.073]]}, "structure_after_r2SCAN": {"cell_angstrom": [10.5, 10.5, 30.0], "elements": "Si O Si Si Si O O O O Si O O Si O O O O O Si O O Si O O Si Si O Si O Si O O O O Si O O Si O Si O O O Si Si O Si Si Si O Si O O O Si O O O O O O O O Si O O O O O Si O O Hf O Hf O O O O O O Hf O O O Hf Hf O Hf O O Hf Hf Hf O O Hf O Hf O O Hf Hf Hf O Hf O O O Hf O O Hf Hf Hf O O O O O O Hf O O Hf O O O O O O O O O O Hf O O Hf Hf O O O O O O Ba O O Mg O O O O O Ba Mg Ba Mg Mg Mg O Mg O Ba Ba Ba O", "tags": "000010011100010000011100110110011101101110000110110000111001101111001000221212122212212122222111211121122122221122122121122111222221111112111111111111111111111111111111", "positions_angstrom": [[8.664, 9.329, 6.263], [10.185, 8.838, 6.202], [7.684, 6.596, 6.116], [7.259, 2.282, 8.542], [7.745, 9.727, 12.866], [2.057, 10.131, 6.184], [5.978, 1.662, 7.749], [0.123, 7.506, 10.156], [7.854, 7.87, 10.14], [2.797, 2.376, 9.082], [9.453, 3.037, 5.27], [3.985, 9.291, 7.66], [4.941, 5.082, 6.29], [10.062, 10.106, 9.785], [10.035, 4.465, 7.519], [1.264, 8.725, 8.248], [8.048, 9.364, 7.783], [1.68, 3.224, 8.316], [7.469, 8.053, 8.583], [3.748, 10.162, 12.42], [3.567, 7.496, 9.665], [2.149, 9.89, 12.415], [6.226, 5.941, 5.773], [8.746, 0.332, 5.653], [5.171, 4.365, 9.22], [7.966, 7.071, 11.556], [8.416, 2.32, 7.427], [9.211, 0.77, 10.508], [4.189, 3.112, 9.143], [5.539, 1.998, 6.203], [4.389, 0.881, 5.932], [1.35, 6.202, 12.182], [6.751, 6.326, 12.216], [7.936, 1.417, 9.739], [3.386, 0.126, 6.974], [2.311, 2.058, 10.59], [0.515, 4.897, 9.968], [2.026, 5.938, 6.137], [8.558, 0.291, 11.919], [5.119, 10.491, 11.528], [6.744, 3.696, 9.159], [6.88, 1.986, 5.28], [7.811, 8.13, 5.515], [4.512, 8.522, 8.961], [0.859, 4.606, 8.433], [10.167, 2.012, 10.952], [1.147, 2.139, 11.687], [1.22, 8.806, 6.627], [0.301, 6.13, 10.989], [5.083, 4.978, 10.665], [9.922, 4.499, 5.89], [8.8, 5.603, 5.494], [1.813, 5.718, 7.738], [5.887, 7.891, 8.442], [0.132, 6.992, 16.907], [1.096, 3.263, 12.787], [5.556, 1.504, 11.655], [4.932, 5.23, 7.893], [3.539, 5.602, 5.671], [1.773, 9.321, 10.937], [1.272, 0.752, 12.593], [0.9, 5.006, 5.373], [4.974, 9.713, 10.108], [0.733, 8.93, 9.75], [9.242, 5.997, 11.596], [7.968, 10.195, 14.367], [4.967, 3.49, 5.979], [1.839, 7.519, 5.884], [1.819, 8.963, 13.685], [8.409, 1.913, 5.856], [7.998, 6.759, 7.731], [3.024, 1.074, 8.217], [6.214, 5.22, 22.735], [7.326, 3.47, 22.444], [4.659, 0.061, 20.147], [10.048, 10.467, 22.247], [0.982, 3.571, 18.407], [7.657, 1.721, 24.258], [8.735, 5.11, 20.404], [4.848, 1.717, 24.21], [10.046, 3.463, 22.243], [3.55, 10.467, 23.834], [9.228, 6.632, 16.266], [2.078, 10.466, 22.442], [7.328, 10.472, 22.445], [4.891, 6.669, 16.878], [0.963, 1.717, 22.724], [5.998, 5.008, 20.68], [0.964, 8.717, 22.726], [2.406, 8.718, 24.256], [2.405, 1.72, 24.25], [8.802, 3.467, 23.832], [0.964, 5.216, 22.725], [10.117, 3.515, 20.065], [5.952, 3.416, 18.689], [5.917, 0.046, 18.574], [6.215, 8.721, 22.733], [8.837, 1.793, 19.711], [9.715, 7.056, 20.2], [0.773, 5.274, 20.489], [4.798, 10.47, 22.25], [4.357, 7.132, 20.172], [2.117, 5.358, 18.471], [8.802, 10.469, 23.833], [7.659, 5.218, 24.261], [2.368, 1.284, 17.508], [10.1, 1.718, 24.203], [4.849, 5.218, 24.209], [2.077, 6.967, 22.443], [6.212, 1.72, 22.734], [5.723, 6.694, 18.847], [0.54, 1.44, 16.453], [3.551, 6.966, 23.835], [3.548, 3.467, 23.834], [9.992, 0.058, 20.114], [10.045, 6.966, 22.243], [4.848, 8.717, 24.206], [3.43, 8.991, 20.159], [2.405, 5.217, 24.255], [3.151, 7.194, 18.416], [8.704, 8.914, 20.188], [8.804, 6.967, 23.834], [7.658, 8.723, 24.26], [0.656, 1.779, 20.669], [4.635, 3.429, 20.195], [3.47, 5.112, 20.032], [4.797, 6.968, 22.25], [10.1, 5.215, 24.2], [4.797, 3.467, 22.251], [2.077, 3.469, 22.438], [10.1, 8.712, 24.202], [8.216, 6.947, 18.747], [1.253, 5.877, 16.514], [3.692, 4.863, 17.279], [3.556, 1.67, 19.344], [7.148, 8.719, 18.707], [0.571, 8.479, 16.341], [7.326, 6.971, 22.45], [7.204, 1.636, 18.436], [7.242, 5.168, 19.056], [3.003, 10.076, 16.875], [0.672, 8.641, 20.635], [5.905, 1.724, 20.636], [3.855, 7.337, 15.362], [0.441, 7.035, 18.527], [6.19, 9.562, 12.444], [10.32, 7.242, 13.92], [8.44, 10.309, 17.972], [5.935, 8.723, 20.494], [2.456, 8.691, 15.564], [6.711, 2.024, 16.592], [3.54, 2.323, 16.324], [9.587, 3.857, 15.308], [8.473, 8.29, 12.566], [8.615, 3.87, 18.079], [2.202, 4.183, 14.83], [5.179, 3.46, 16.844], [9.677, 1.712, 14.134], [10.2, 10.184, 17.027], [1.867, 8.707, 18.996], [8.255, 4.946, 16.195], [6.169, 8.301, 16.961], [10.154, 3.155, 17.007], [6.325, 5.21, 16.559], [6.892, 3.683, 11.809], [5.548, 10.384, 15.61], [4.079, 6.969, 11.942], [0.836, 10.383, 18.625]]}, "run_times": ["melt and quench of 2 cells with the learned potential PET-MAD, 64 runs (168 atoms): 2,081 to 5,093 s each on 4 vCPUs (AMD EPYC, Intel Xeon).", "r²SCAN relaxation, 127 runs (168 atoms): 87 to 958 s each on 16 vCPUs (AMD EPYC, Intel Xeon).", "HSE06 single point, 4 runs (168 atoms): 447 to 773 s each on 16 vCPUs (AMD EPYC, Intel Xeon)."]}